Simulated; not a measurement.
{"fragment": "Al(dmap)", "formula": "AlC5H12NO", "abbreviations": {"dmap": "1-dimethylamino-2-propoxide, C5H12NO"}, "face": "NiAl(100)", "about": "Part of a network of reactions for the thermal atomic layer deposition of NiAl on itself. The slab was cut from the crystal at rev-vdW-DF2's lattice (a = 2.881 Å), and is 8.6 Å thick, with its lowest 57% of atoms held and Al outermost. In rev-vdW-DF2 its surface energy is 26% above that of the lowest face that was tried, (110), at chemical potentials midway between those of the film's equilibria with its two neighbouring solids. In rev-vdW-DF2's tests of this slab with Cl, CO and an adatom, a finer k-mesh than the energies' moved an energy of adsorption by up to 0.02 eV (1.4%), a wider cell (where the site was the same) by 0.007 eV (0.4%), and more held layers by 0.03 eV (1.9%), where the percentages are of those energies' mean size.", "method": "Plane-wave PAW DFT. rev-vdW-DF2 made the structures and vibrations, from starts that learned potentials proposed, and r²SCAN+rVV10, optB88-vdW and RPBE are single points on those structures. optB88-vdW is close kin to rev-vdW-DF2, so their agreement shows little, and RPBE has no dispersion, so it binds large fragments too weakly. A star marks what is adsorbed. Each fragment is alone in its cell on a clean face, where a film that grows is crowded and rough. Energies are electronic, with no zero-point energy unless they say so. The slab is Al48Ni36, with its lowest 48 atoms held, in a cell of 1.00 nm² by 27.5 Å, with a dipole correction. Its k-mesh is 2×2 shifted for structures and 3×3 shifted for energies, which are extrapolated from a Gaussian smearing of 0.2 eV. Each energy had a search for lower electronic states. rev-vdW-DF2's also tested for a magnet, and the other methods have spin only where it found one. Free molecules and solids were relaxed in rev-vdW-DF2 too, in cells and meshes of their own, and each method has one cutoff for them and the slab. Atoms count as bonded within 1.22 times the sum of their covalent radii plus 0.1 Å, and hollows of different stacking aren't told apart. Wavenumbers are with the slab held still, so by the reduced mass the stretch of a bond to one of its atoms is too low, by up to about half where that atom is much the lighter.", "search": "The learned potential PET-MAD relaxed 112 starts, which were made by docking it at random sites. It then tried 96 changes to the lowest. Another learned potential relaxed 144 more starts. DFT relaxed 3 of the proposed structures.", "known_errors": ["Against 9 binding energies of H, O and small molecules on Ru, Rh and Ir, derived from measurements, the mean absolute error was 0.33 eV (29% of the mean size) in rev-vdW-DF2, 0.49 (43%) in r²SCAN+rVV10, 0.33 (29%) in optB88-vdW and 0.29 (25%) in RPBE. In rev-vdW-DF2, all of them were too strong. RPBE's error is mostly that of NH₃ and two alkanes, which it binds too weakly or not at all. In rev-vdW-DF2, 7 differences between them of over 0.2 eV (0.61 on average) were 25% off, and 100% had the right sign. So rev-vdW-DF2 missed our pass mark (0.2 eV and 25%, with differences under 50% off and 85% right in sign). Trends between faces are barely tested. No measured case had a halogen, a precursor or a large ligand, or was on Mo or a compound.", "In all 26 whole reactions that were checked against tabulated enthalpies (of metal halides, carbonyls and RuO₄), all four methods put the way from the gaseous precursor to the film too far uphill, by a mean 1.6 to 1.9 eV a molecule (47% to 57% of the mean size). Their spread doesn't show this error, and how it's shared among the steps is unknown.", "A random 75 early fragments were searched again, about three times as hard and from another seed. In rev-vdW-DF2 that found a state over 0.1 eV lower (3% of a mean formation energy) in 6 of them, by at most 0.8 eV. The larger ones among them had had about 50 to 65 starts on PET-MAD, where later ones have 112."], "formation_energy_eV": {"reaction": "Al(solid) + 5 CH4(g) + H2O(g) + NH3(g) → Al(dmap)* + 6.5 H2(g)", "rev-vdW-DF2": 1.63, "r²SCAN+rVV10": 2.04, "optB88-vdW": 1.37, "RPBE": 3.89, "range": "2.52 eV, 113% of their mean size (0.67 eV without RPBE)", "signs": "agree"}, "in_rev-vdW-DF2": {"bonded": "Al to 4 Al; O to 1 Al", "bonds_to_the_slab_Å": {"Al1–Al(s)": [2.58, 2.63, 2.67, 2.82], "O8–Al(s)": [1.89]}, "own_bonds_Å": {"C2–C6": 1.52, "Al1–O8": 1.91, "C6–O8": 1.44, "C6–C9": 1.53, "Al1–N12": 2.08, "C9–N12": 1.49, "N12–C13": 1.49, "N12–C17": 1.48}, "bader_charge_e": -0.36, "bader_charges_e": {"Al1": 0.69, "C2": 0.01, "C6": 0.48, "O8": -1.45, "C9": 0.29, "N12": -1.13, "C13": 0.28, "C17": 0.29}, "work_function_eV": {"clean": 4.22, "with_it": 2.46}, "largest_move_of_a_slab_atom_Å": 0.12, "poses_and_their_eV_above_it_on_the_structures_mesh": [["Al to 4 Al; O to 1 Al", 0.0], ["Al to 4 Al; O to 1 Al", 0.05]], "structure_Å": "Al1 0.00 0.00 1.70; C2 3.67 0.98 3.42; H3 4.29 1.42 2.63; H4 3.95 -0.08 3.53; H5 3.88 1.51 4.36; C6 2.20 1.10 3.08; H7 1.93 2.16 2.90; O8 1.86 0.35 1.90; C9 1.33 0.49 4.18; H10 1.41 1.06 5.12; H11 1.68 -0.54 4.36; N12 -0.10 0.40 3.75; C13 -0.80 1.69 3.96; H14 -1.81 1.63 3.52; H15 -0.88 1.89 5.04; H16 -0.26 2.50 3.46; C17 -0.82 -0.69 4.45; H18 -0.84 -0.49 5.54; H19 -0.32 -1.64 4.25; H20 -1.84 -0.74 4.06; Al(s) 0.48 -2.00 0.07; Al(s) -0.33 2.07 0.04; Al(s) 2.23 0.48 0.05; Al(s) -1.92 -0.34 0.02"}, "run_times": ["a search for a fragment's poses with the learned potential PET-MAD (104 atoms): 709 s on 16 vCPUs (AMD EPYC).", "relaxations with a learned potential, and not DFT (104 atoms): 35 s on one shared H100.", "rev-vdW-DF2 relaxation of a slab, 4 runs (84 to 104 atoms): 53 to 226 s each on 16 vCPUs (AMD EPYC, Intel Xeon).", "rev-vdW-DF2 single point on a slab, with a search for lower electronic states, 3 runs (84 to 104 atoms): 37 to 325 s each on 16 vCPUs (AMD EPYC, Intel Xeon).", "r²SCAN+rVV10 single point on a slab, with a search for lower electronic states, 2 runs (84 to 104 atoms): 130 to 157 s each on 16 vCPUs (AMD EPYC).", "optB88-vdW single point on a slab, with a search for lower electronic states, 2 runs (84 to 104 atoms): 73 to 85 s each on 16 vCPUs (AMD EPYC, Intel Xeon).", "RPBE single point on a slab, with a search for lower electronic states, 2 runs (84 to 104 atoms): 44 to 54 s each on 16 vCPUs (Intel Xeon).", "rev-vdW-DF2 force constants of an adsorbate by finite differences in the DFT code, 4 runs (104 atoms): 408 to 858 s each on 16 vCPUs (AMD EPYC, Intel Xeon)."]}